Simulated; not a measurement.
{"formula": "KBrF6", "space_group": "R-3m", "property": "refractive index and optical absorption", "method": {"name": "r²SCAN by independent particles, moved to HSE06's gap, without excitons, local fields, phonons or spin–orbit coupling", "program": "dft", "known_error": "In our tests on 54 crystals with direct gaps over 1.2 eV, it missed the refractive index measured below the gap by 3% on average, while Abbe numbers were about a quarter too high, and absorption near the edge was often only half the measured."}, "notes": ["The onsets rest on HSE06's gap, which is too narrow in such halides, and leave out excitons, which lower a real edge and so take back part of that error. In our tests on five, that gap lay from 1.5 eV under the measured edge of absorption to 0.3 above it.", "Coordinates of k are in the reciprocal axes of the conventional cell.", "The remaining notes are on the crystal's structure and ground state.", "The gap of a halide in r²SCAN is typically 25 to 35% too narrow, by our tests."], "caution": "Some of these results are doubtful; see the notes after them.", "values": {"refractive_index_at_long_wavelengths": 1.72, "electronic_permittivity": 2.97, "refractive_index_at_589_nm": 1.77, "refractive_index_at_589_nm_by_polarisation": {"across c": 1.76, "along c": 1.79}, "birefringence_at_long_wavelengths": 0.028, "birefringence_at_589_nm": 0.026, "abbe_number": 21, "onset_of_direct_absorption_at_1_per_μm_eV": 5.04, "onset_above_band_gap_eV": 0.03, "onset_of_direct_absorption_at_10_per_μm_eV": 5.05, "direct_absorption_at_589_nm_per_μm": 0, "efficiency_of_an_ideal_solar_cell_0.5_μm_thick_by_direct_absorption_percent": 0.0}, "structure": {"cell": {"a": 7.583, "c": 7.282}, "sites": [["K", "3a", 0, 0, 0], ["Br", "3b", 0, 0, 0.5], ["F", "18h", 0.1149, 0.8851, 0.6538]], "relaxed_in": "r²SCAN", "starting_structure": "a calculated one from the Alexandria database"}, "ground_state": {"method": "r²SCAN", "program": "dft", "energy_above_hull_meV_per_atom": 0, "magnetic_order": "none"}, "notes_on_the_results": {"notes": ["Every transition is moved up by 0.92 eV, which makes the least direct gap 5.04 eV, as in HSE06. The band gap in HSE06 is 5.01 eV, and without phonons nothing is absorbed between the two.", "The transition across r²SCAN's least direct gap, at a point near k = (0, 0.08, 0.79), is allowed: its Kane energy 2|p|²/m is 1.08 eV, as a mean over polarisations (1.6 across c and 0.00 along c). Another strong transition lies only 0.03 eV higher, and isn't counted.", "The polarisations' onsets lie close together: their spread, from where one reaches 1 per μm to where all do, is 0.07 eV.", "Up to 12 eV, the mean ε₂, smoothed by 0.1 eV, has peaks of 7.4 at 5.3 eV, 1.7 at 6.9 eV and 8.0 at 8.6 eV.", "Spin–orbit coupling, which is left out, narrows the least direct gap by 0.23 eV, and may move the onsets by as much.", "The remaining notes are on the crystal's structure and ground state.", "The crystal's relaxation began in space group C2/m with 8 atoms in the primitive cell, and ended within 0.03 Å of the higher symmetry of space group R-3m."]}, "run_times": {"this_property": ["HSE06 single point with band energies (8 atoms, 45 k-points, bands at 7 k-points): 14 s on 16 vCPUs (Intel Xeon).", "r²SCAN single point with independent-particle optics (8 atoms, 147 k-points, 55 bands, k·p interpolation between the k-points): 37 s on 4 vCPUs (Intel Xeon).", "r²SCAN single point with independent-particle optics (8 atoms, 147 k-points, 1 k-point for the optics, 15 empty bands): 13 s on 4 vCPUs (Intel Xeon).", "Together these used 7.1 vCPU-minutes."]}}